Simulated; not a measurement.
{"property": "core-level binding energies and their shifts (XPS)", "surface": "fluorinated monoclinic HfO₂(001), with 7.6 bridging F per nm²", "species": "C2H4 (ethylene), adsorbed whole. 1 of its C is bonded to 1 Hf of the surface.", "structure_from": "r²SCAN+rVV10 in our DFT code relaxed it, after a search with a learned potential. It's the lowest structure found in which the adsorbate stays whole, and its reactions, which may lead lower, weren't searched for. In that functional it lies at -0.66 eV from the clean slab and the free adsorbate.", "series": ["Core levels after adsorption of C2H4 on monoclinic HfO₂(001), changing how the surface is ended"], "slab": "The slab was cut from the bulk crystal, with 4 trilayers, of which the lowest is held. Water was split on it, at places that were sought with the learned potential PET-MAD and ranked in r²SCAN+rVV10, and each OH was then replaced by F. Its back has the same ending, which is held too. Here its cell has 16 F, 56 O, 32 Hf, 2 C and 4 H in all, on 1.06 nm², which makes 0.95 of the added species per nm². A form in which half of the F have changed places with O is lower by about 0.01 eV for each F. The clean face is metastable, as a rearranged form of a slab of 104 atoms lies about 0.2 eV lower in r²SCAN+rVV10.", "definition": "A binding energy is the energy that takes one electron out of that atom's core shell, with the other electrons relaxed and the nuclei held, as in the main line of an X-ray photoelectron spectrum (XPS). It counts from the clean face's vacuum level, with the substrate's own lines held where they are on the clean face, as spectra are aligned in practice. A measured spectrum counts from the sample's Fermi level, and so lies several eV lower, so it's the distances between the lines here, the substrate's included, that compare with one. A shift is this line less the other, so that a positive one is a higher binding energy. Its initial-state part is the change in the depth of the shell's Kohn–Sham level without a hole, and its final-state part is the rest, which is negative where the hole is better screened. Satellites, multiplets and vibrations are left out.", "method": "Plane-wave PAW DFT in VASP 6.6.1, in r²SCAN, HSE06 and PBEsol, all on that one structure, with a cutoff of 450 eV, real-space projectors, Gaussian smearing of 0.05 eV, the Γ point, and the Coulomb kernel cut off across the vacuum. The PAW files are F, O, Hf_sv_GW, C and H. Each energy is the difference of two self-consistent total energies, with and without the hole (ΔSCF). The hole is spherical and has no spin, and the rest of the core is frozen. The runs have no spin. The electron leaves the slab. Our own classical correction turns the thin slab, with a hole in every cell, into a thick solid with one hole. It treats the hole as a charge in a layered dielectric (after Komsa and Pasquarello, Phys. Rev. Lett. 110, 095505, 2013), whose permittivity is the slab's own answer to a field in r²SCAN. With a hole the bands' fillings are held, with few or no empty bands, so VASP's warnings of too few bands and of their order are expected. The energy is minimised until a step gains under 3 meV, or for at most 16 steps (twice, if those still gain over 30), in PBEsol from the ground state's orbitals, and then in each other functional from the last one's. That aims at the state which grows out of the ground state, though where the hole pulls an empty level down, electrons can drift into it. Charges are Bader's, from critic2, and count the hole's own. They're only a rough guide to a shift, since a hole makes its atom's basin swell, and the border between two atoms of one element moves easily. So a species' gain of Bader electrons overstates what the hole draws from the slab, most of all where its atom is bonded to the surface. A bond here is a distance within about 0.4 Å of the sum of two covalent radii.", "scale": "The calculation gives only differences, so each functional is made to match one measured line of each element, which no shift depends on: C 1s at 290.84 eV in CH4 gas (as given by Wang and Chong, 2025); Hf 4f7/2 at 14.2 eV from the Fermi level in hafnium (as given by the X-Ray Data Booklet), with HSE06 made to match r²SCAN on HfCl4 gas instead; O 1s at 539.9 eV in H2O gas (as given by Ozaki et al., 2016). ", "known_errors": "Our lab check was on OH, water and small molecules on oxides, half of them on TiO₂. r²SCAN missed 14 measured shifts between two lines of one element in one sample by 0.30 eV on average, or 11% of their mean size (HSE06 by 0.31 eV and PBEsol by 0.29 eV), and by 1.1 at most, and had the right sign in 14 of the 14 of 0.2 eV or more. It missed 4 distances between lines of unlike elements by 0.34 eV on average, or 0.16% (HSE06 by 0.26 eV and PBEsol by 0.53 eV), and by 0.5 at most. That met our own marks. It had no case like this one, with such a species on this sort of substrate, so these values' errors may be larger. A transition metal's own line in a compound is less sure: r²SCAN missed 6 measured shifts of Ti, Cr, Fe and Co between gases by 0.45 eV on average, or 18% (HSE06 by 0.30 eV). The scale of Hf is set in a metallic crystal, and carries over to other materials less well. On such scales r²SCAN's binding energies of gases were off from measurements by -0.1 to +0.1 eV for Sn, -1.2 to -0.3 eV for Ti, -1.1 to -0.3 eV for Cr, +0.3 to +0.4 eV for Fe and +0.2 to +0.9 eV for Co (at most 0.3%), and no other element was tested. A distance between such a line and another element's has that error too, and shifts between like compounds should be surer. On the molecules by which we chose the PAW files, r²SCAN's shifts differed on average from those of all-electron PySCF, whose whole core relaxes, by 0.05 eV for C (1%; 10 molecules; 0.03 eV in the final-state part alone), 0.04 eV for Hf (2%; 3 molecules; 0.25 eV in the final-state part alone) and 0.03 eV for O (2%; 8 molecules; 0.05 eV in the final-state part alone). In tests on a few insulators and semiconductors, a line moved by 0.03 eV on average and 0.16 at most with the holes twice as far apart, at the same coverage (21 holes, in PBEsol); by 0.03 eV on average and 0.10 at most with a thicker slab (9 holes, in PBEsol); by 0.01 eV on average and 0.08 at most with a finer k-mesh (15 holes, in PBEsol); by 0.03 eV on average and 0.13 at most with a cutoff of 600 eV and exact projectors (9 holes, in r²SCAN). Between our thin slabs of one compound, the distance of the substrate's own lines from each other varies by up to about 0.4 eV (0.7 in SrTiO₃). No shift of a surface species from a free molecule was checked against measurements, and such a one also has the error of the face's vacuum level. The lines are for this coverage, and include the field of the species in the other cells. In three PBEsol tests outside metals, a quarter of the coverage moved a line by 0.14 to 0.37 eV, or 14 to 27% of the species' change to the vacuum level. A line also depends on its structure: bonds 0.02 Å shorter moved one molecule's Hf 4f by 0.22 eV.", "substrate": {"about": "Its own lines are of a hole on one atom near the clean slab's middle, which is only 5 Å under its outermost atoms, moved by their initial-state shifts to the mean of that element's atoms there.", "binding_energy_eV": {"Hf 4f7/2": {"r²SCAN": 22.56, "HSE06": 22.59, "PBEsol": 22.15}, "O 1s": {"r²SCAN": 536.44, "HSE06": 536.48, "PBEsol": 536.52}}, "standard_deviation_of_those_atoms'_levels_in_r²SCAN_eV": {"Hf": 0.04, "O": 0.17}, "electronic_permittivity_in_the_slab's_middle_in_r²SCAN": 4.3, "change_of_the_vacuum_level_from_the_clean_face's_in_r²SCAN_eV": -0.45}, "lines": [{"line": "C 1s", "atom": "C1", "which_is": "C in C2H4, bonded to 2 H and C, and to Hf of the surface", "atoms_like_it_with_itself": 1, "bond_lengths_ang": {"H": [1.08, 1.09], "C": [1.33], "surface Hf": [2.9]}, "height_over_the_clean_face's_outermost_heavy_atom_ang": 1.4, "binding_energy_eV": {"r²SCAN": 290.56, "HSE06": 290.63, "PBEsol": 290.56}, "shifts": [{"from": "free C2H4's C bonded to 2 H and C", "eV": {"r²SCAN": -0.28, "HSE06": -0.22, "PBEsol": -0.37}, "initial-state_part_in_r²SCAN_eV": 1.17, "final-state_part_in_r²SCAN_eV": -1.45}], "in_r²SCAN": {"bader_charge_without_and_with_the_hole_e": [-0.05, -1.28], "species'_gain_of_bader_electrons_with_the_hole": 0.15, "correction_for_the_hole's_images_already_included_eV": 3.34}}, {"line": "C 1s", "atom": "C2", "which_is": "C in C2H4, bonded to 2 H and C", "atoms_like_it_with_itself": 1, "bond_lengths_ang": {"H": [1.08, 1.08], "C": [1.33]}, "height_over_the_clean_face's_outermost_heavy_atom_ang": 1.9, "binding_energy_eV": {"r²SCAN": 290.71, "HSE06": 290.8, "PBEsol": 290.7}, "shifts": [{"from": "free C2H4's C bonded to 2 H and C", "eV": {"r²SCAN": -0.12, "HSE06": -0.05, "PBEsol": -0.23}, "initial-state_part_in_r²SCAN_eV": 1.34, "final-state_part_in_r²SCAN_eV": -1.46}], "in_r²SCAN": {"bader_charge_without_and_with_the_hole_e": [-0.27, -1.24], "species'_gain_of_bader_electrons_with_the_hole": 0.16, "correction_for_the_hole's_images_already_included_eV": 3.36}}, {"line": "Hf 4f7/2", "atom": "Hf3", "which_is": "surface Hf bonded to 4 O and 2 F, and to C of the species", "atoms_like_it_with_itself": 1, "bond_lengths_ang": {"O": [1.94, 2.04, 2.13, 2.22], "F": [2.1, 2.15], "species C": [2.9]}, "height_over_the_clean_face's_outermost_heavy_atom_ang": -1.0, "binding_energy_eV": {"r²SCAN": 22.73, "HSE06": 22.76, "PBEsol": 22.33}, "shifts": [{"from": "the substrate's own line", "eV": {"r²SCAN": 0.17, "HSE06": 0.17, "PBEsol": 0.19}, "initial-state_part_in_r²SCAN_eV": -0.06, "final-state_part_in_r²SCAN_eV": 0.23}], "in_r²SCAN": {"bader_charge_without_and_with_the_hole_e": [2.63, 2.77], "correction_for_the_hole's_images_already_included_eV": 2.91}}], "agreement_of_the_functionals": {"shifts_whose_sign_they_agree_on": 2, "shifts_whose_sign_they_disagree_on": 0, "other_shifts_within_0.1_eV_of_zero_in_one_or_more": 1, "their_mean_span": "0.11 eV, or 60% of the shifts' mean size"}, "clean_face's_top_atoms'_binding_energies_in_r²SCAN_eV": ["Hf bonded to 4 O and 2 F, 1.1 Å deep: 22.73", "Hf bonded to 5 O and 2 F, 1.4 Å deep: 22.87"], "structure": {"about": "In Å, with z along the outward normal. The atoms with lines are numbered, and the rest of the species and the slab's nearest atoms follow.", "cell_ang": [[10.179, 0.0, 0.0], [0.0, 10.368, 0.0], [0.0, 0.0, 23.0]], "atoms": ["C1 0.00 0.00 0.00", "C2 -0.71 -1.04 0.44", "Hf3 -1.18 -0.99 -2.45", "H -0.24 -2.01 0.61", "H -1.76 -0.96 0.66", "H -0.47 0.97 -0.14", "H 1.06 -0.08 -0.19", "O -2.55 0.12 -1.65", "O 0.17 0.39 -3.13", "F -2.19 -2.50 -1.39", "O -1.71 -2.50 -3.85", "F 0.48 -2.30 -2.08", "O -2.17 0.02 -4.17", "O 2.73 0.17 -1.64", "F -2.12 2.68 -1.43", "F 0.49 2.94 -2.04", "Hf 1.87 1.50 -2.81", "Hf -3.24 1.51 -2.83", "F 2.92 -2.45 -1.43", "Hf -3.21 -3.69 -2.81", "Hf -0.60 1.12 -5.08", "Hf -2.82 -1.50 -5.51", "F 2.93 2.72 -1.43"]}, "run_times": ["the ground state of a slab in VASP, in PBEsol and then r²SCAN and then HSE06, with its answer to a field (110 atoms): 2,309 s on 16 vCPUs (Intel Xeon).", "a core hole of a slab in VASP, in PBEsol and then r²SCAN and then HSE06, 3 runs (110 atoms): 1,095 to 1,460 s each on 16 vCPUs (AMD EPYC, Intel Xeon)."]}